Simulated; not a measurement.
{"formula": "K2HgGeSe4", "space_group": "I-42m", "property": "effective masses", "method": {"name": "r²SCAN+rVV10 without spin–orbit coupling or phonons, as the bare bands' conductivity masses, averaged over each edge's carriers at 300 K", "program": "The DFT code and BoltzTraP2 26.3.1", "known_error": "In our tests against HSE06 with spin–orbit coupling, r²SCAN's mean masses were 8% off for the electrons of 12 semiconductors and 13% off for the holes of nine, which were mostly too light."}, "notes": ["A carrier's mass is the harmonic mean over directions.", "The distance to the next band is the least at one k-point, among the states within 0.1 eV of the edge.", "Spin–orbit coupling on its heavy atoms can change the masses markedly.", "Coordinates of k are in the reciprocal axes of the conventional cell.", "The remaining notes are on the crystal's structure and ground state.", "The gap in r²SCAN+rVV10 is typically 20 to 30% too narrow, by our tests.", "With spin–orbit coupling a gap in r²SCAN+rVV10 is usually too narrow, so it needn't be nearer the real one than the gap without."], "caution": "Some of these results are doubtful; see the notes after them.", "values": {"electron_mass_mₑ": 0.45, "electron_masses_by_direction_mₑ": {"in the ab plane": 0.47, "along c": 0.4}, "electron_density_of_states_mass_mₑ": 0.43, "effective_density_of_conduction_states_at_300_K_per_cm3": 7.2e+18, "conduction_bottom_at": "zone-boundary point k = (1, 0, 0)", "distance_to_the_next_conduction_band_eV": 1.93, "hole_mass_mₑ": 1.4, "hole_masses_by_direction_mₑ": {"in the ab plane": 1.4, "along c": 1.2}, "hole_density_of_states_mass_mₑ": 7.0, "effective_density_of_valence_states_at_300_K_per_cm3": 4.6e+20, "valence_top_at": "near k = (0.13, 0.13, 0.77)", "distance_to_the_next_valence_band_eV": 0.0}, "structure": {"cell": {"a": 7.938, "c": 6.873}, "sites": [["K", "4c", 0, 0.5, 0], ["Hg", "2a", 0, 0, 0], ["Ge", "2b", 0, 0, 0.5], ["Se", "8i", 0.1667, 0.1667, 0.2851]], "relaxed_in": "r²SCAN+rVV10", "starting_structure": "a calculated one, made by putting other elements into a structure from the Materials Project or the Crystallography Open Database and relaxing it with the learned potential PET-OMat"}, "ground_state": {"method": "r²SCAN+rVV10", "program": "dft", "energy_above_hull_meV_per_atom": 0, "magnetic_order": "none"}, "notes_on_the_results": {"notes": ["With spin–orbit coupling the valence top is at Γ, so the holes' masses may differ from these."]}, "run_times": {"this_property": ["r²SCAN+rVV10 single point with band energies, 2 runs (8 atoms, 45 k-points): 4 s (bands at 1 k-point) and 19 s (bands at 36 k-points) on 4 vCPUs.", "r²SCAN+rVV10 single point with band energies, 5 runs (8 atoms, 45 k-points): from 18 s to 33 s (both of those: bands at 320 k-points) on 16 vCPUs (Intel Xeon), summing to 2.0 min.", "BoltzTraP2, band interpolation and Boltzmann transport (8 atoms, 4 bands, 620 irreducible k-points): 13 s on 4 vCPUs (AMD EPYC).", "Together these used 34 vCPU-minutes."]}}